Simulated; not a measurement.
{"formula": "KThO(AsO4)", "space_group": "C2/c", "property": "Bader charges", "method": {"name": "r²SCAN, with Bader's analysis of the density", "program": "our DFT code", "known_error": "In our tests on over 100 crystals, our DFT code's and VASP's mean charges of an element differed by 0.01 e in the median, and by about 0.3 e at most, in perchlorates, where our DFT code's match a calculation with all the electrons."}, "notes": ["A Bader charge is not an oxidation state: in a salt it's usually smaller, and in an alloy it also counts how the atoms share the space.", "Our own script averages the atoms' charges, and gives any maximum of the density on a bond between two like atoms of a non-metal or metalloid to those atoms.", "The values leave out spin–orbit coupling.", "The remaining notes are on the crystal's structure and ground state.", "The gap in r²SCAN is typically 20 to 30% too narrow, by our tests.", "With spin–orbit coupling a gap in r²SCAN is usually too narrow, so it needn't be nearer the real one than the gap without."], "structure": {"cell": {"a": 7.528, "b": 9.937, "c": 8.167, "beta": 114.1}, "sites": [["K", "4e", 0, 0.3341, 0.25], ["Th", "4a", 0, 0, 0], ["As", "4e", 0, 0.6813, 0.25], ["O", "4e", 0, 0.075, 0.25], ["O", "8f", 0.0919, 0.2196, 0.6339], ["O", "8f", 0.173, 0.4206, 0.8949]], "relaxed_in": "r²SCAN", "starting_structure": "a calculated one from the Alexandria database"}, "values": {"mean_charges_e": {"K": 0.87, "Th": 2.81, "As": 2.84, "O": -1.3}, "mean_basin_volumes_Å3": {"K": 20.4, "Th": 18.8, "As": 8.1, "O": 18.4}}, "ground_state": {"method": "r²SCAN", "program": "our DFT code", "energy_above_hull_meV_per_atom": 88, "magnetic_order": "none"}, "run_times": {"this_property": ["Our DFT code, r²SCAN single point with Bader charges (16 atoms, 150 k-points): 15 s on 16 vCPUs (Intel Xeon)."]}}